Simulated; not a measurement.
{"formula": "La2ZnCoO6", "space_group": "R-3", "property": "orbital make-up of the electronic states", "method": {"name": "r²SCAN+U (U = 2.3 eV on Co), with Löwdin's projections of the states", "program": "our DFT code", "known_error": "In our tests on eleven compounds of Cr to Ni, VASP's U, which acts on other orbitals than our DFT code's, gave the d states 1 to 9 points more of the valence edge, in one made the lowest empty state another band's, and moved the d states' centre up by up to 0.4 eV and the anion's p down by up to 0.6 in the five where those were compared, while another choice of orbitals often changes a share by 10 to 60% of itself."}, "notes": ["Our DFT code projects the states on free atoms' orbitals, made orthogonal by Löwdin's method, and our own script averages over energy, so counts and shares are approximate.", "A shell's centre is the mean energy of the middle 80% of its filled states, over all its element's atoms, and its marks are the means around their 10% and 90% points. Its count includes its share of the bonds, so a formally empty shell has one too.", "What a shell has below the lowest energy that is counted, as in the 2s bands of N, O and F, is left out, so its count can be short.", "In our tests against measurement (in arXiv:1505.05245 and arXiv:2007.11150), r²SCAN put the d states of Zn and Cd 1.6 to 3.2 eV too high.", "Energies are from the valence-band top, and states are counted down to −12 eV, or −17 for Zn 3d. A shell may have gaps between its marks, so its centre is a mean and needn't be a level. Weight in a distant band can pull a mark far out, and the centre too.", "The U lowers the filled states of the shell that it acts on and raises the empty ones, so these figures depend on its size.", "The shares of the highest filled and the lowest empty state are means over any states that are degenerate with them. Those within 0.3 eV can differ, since a flatter band nearby can outweigh that state.", "The rest of the states lies in shells that aren't named, such as most elements' outer s, or in no orbital, as between the atoms. Most metals' empty p shells aren't projected on, so their neighbours' counts and shares take in part of that weight.", "The d shell of La is wide enough to take in part of the neighbours' states, so its weight in the filled states can be too high.", "The f shell of La is empty in the free atom, so its count is mixed in from other states, and its weight in the filled states depends much on the projection.", "The remaining notes are on the crystal's structure and ground state.", "In our tests on oxides, the gap in r²SCAN with a U missed measured ones by 0.5 eV on average, and was about as often too wide as too narrow.", "r²SCAN+U can choose the wrong magnetic order, or give one to a crystal that really has none."], "caution": "The crystal's structure or ground state is in some doubt; see the notes after the results.", "values": {"filled_shells": {"La 5d": {"electrons_per_atom": 1.1, "centre_eV": -2.6, "lower_mark_eV": -5.1, "upper_mark_eV": -0.8}, "La 4f": {"electrons_per_atom": 0.2, "centre_eV": -1.74, "lower_mark_eV": -4.4, "upper_mark_eV": -0.6}, "Zn 3d": {"electrons_per_atom": 9.9, "centre_eV": -4.73, "lower_mark_eV": -5.7, "upper_mark_eV": -2.0}, "Co 3d": {"electrons_per_atom": 6.9, "centre_eV": -3.37, "lower_mark_eV": -5.5, "upper_mark_eV": -0.5}, "O 2p": {"electrons_per_atom": 4.9, "centre_eV": -2.24, "lower_mark_eV": -5.2, "upper_mark_eV": -0.5}}, "shares_within_0.3_eV_of_the_valence_band_top_percent": {"O 2p": 73, "Co 3d": 15, "Zn 3d": 7, "La 5d": 2, "La 4f": 1, "the rest": 2}, "shares_within_0.3_eV_of_the_conduction_band_bottom_percent": {"Co 3d": 50, "O 2p": 36, "La 5d": 1, "La 4f": 1, "Zn 3d": 1, "the rest": 10}, "shares_of_the_highest_filled_state_percent": {"O 2p": 86, "Zn 3d": 10, "Co 3d": 1, "La 5d": 1, "the rest": 2}, "shares_of_the_lowest_empty_state_percent": {"Co 3d": 50, "O 2p": 34, "La 5d": 1, "La 4f": 1, "Zn 3d": 1, "the rest": 13}}, "structure": {"cell": {"a": 5.52, "c": 13.186}, "sites": [["La", "6c", 0, 0, 0.2506], ["Zn", "3a", 0, 0, 0], ["Co", "3b", 0, 0, 0.5], ["O", "18f", 0.0161, 0.449, 0.2478]], "relaxed_in": "r²SCAN+U (U = 2.3 eV on Co)", "starting_structure": "a calculated one from the Materials Project"}, "ground_state": {"method": "r²SCAN+U", "program": "our DFT code", "energy_above_hull_meV_per_atom": 0, "magnetic_order": "antiferromagnetic"}, "notes_on_the_results": {"notes": ["The remaining notes are on the crystal's structure and ground state.", "The electrons with a U may settle in several states, and this is the lowest that a search found in this cell."]}, "run_times": {"this_property": ["Our DFT code, r²SCAN+U single point with density of states (20 atoms, 6×6×6 k-mesh, 12×12×12 k-mesh for the density of states, spin-polarised): 2.1 min on 16 vCPUs (AMD EPYC)."]}}